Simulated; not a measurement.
{"conductor": "Al3Zr (D023)", "space_group": "I4/mmm (139)", "shape": "a free-standing wire along [100]", "atoms_in_the_bare_cut's_repeat": "Al5Zr2", "nominal_diameter_nm_at_r²SCAN's_lattice": 0.62, "series": ["The wires of Al3Zr (D023) along [100]"], "about": "The ballistic conductance counts the channels that are open along the current, with the atoms at rest. It's the most that this perfect periodic structure could pass, with ideal contacts, and isn't a resistivity: a real line conducts far less once it's longer than a mean free path, and roughness can scatter its surface's states most.", "method": "Plane-wave PAW DFT in VASP, in r²SCAN, PBEsol and RPBE, at 450 eV, with the datasets Al and Zr_sv, about 11 Å of vacuum and no dipole correction. The structure is r²SCAN's, and in PBEsol and RPBE it's scaled evenly to that method's own bulk volume, without being relaxed again. The self-consistent run, which gives the work function, has a Gaussian smearing of 0.06 eV, and k-points that span 60 Å or more. In its fixed potential we took the bands and their slopes at 72 k-points in r²SCAN, on a mesh that is 5 times as fine near the Fermi level. Our own script then continued each level linearly across its cell of that mesh, found the chemical potential at 300 K, and averaged the number of open channels over the electrons' energies. The bulk's values are calculated likewise, along the same direction. The nominal diameter and cross-section are those of a cylinder that holds the conductor's atoms at the bulk's mean volume for an atom. The excess energy is at 0 K, over as much of the bulk crystal as its atoms make, with the rest as Zr metal. That is a lower bound, as the conductor may form a richer compound before it can stand beside that element. 1 fΩ m² is 10⁻¹⁵ Ω m², and one quantum is 77.5 µS.", "structure_found_by": "Of the round cuts of about this diameter through the crystal, we took the one that breaks the fewest bonds for its girth and keeps near the formula, by a count of bonds and not by DFT. It keeps r²SCAN's bulk lattice along its axis, in the shortest repeat. PBEsol relaxed all its atoms, both as cut and from a shaken start with no symmetry. The shaken one ended no lower, to within 4 meV, so r²SCAN then relaxed the other. Longer repeats and other packings weren't searched, so it needn't be the lowest form, and a real wire might reconstruct or break up. r²SCAN's relaxation has 0.1 eV of smearing, and k-points that span 80 Å or more. With those it also tried a start with parallel moments and one with mixed signs. The cell is 0.115 eV lower with moments, so it was relaxed again with them, and the other methods start from those. Each method's final run also started from larger moments, whose state is taken, with no further relaxation, if it's over 3 meV lower. r²SCAN was also searched again with its final run's settings, from parallel and mixed moments, and the lowest settled state is taken if it's over 3 meV lower, in that method alone and with no further relaxation. Another magnetic order may be lower still.", "tests": "Our sums gave free electrons' exact conductance within 1% in one, two and three dimensions, but they can miscount at a node or a small gap, usually upwards, unless the mesh there is very fine. Several metals' bulk conductances are within about 1% of those that a second code, our DFT code, gave by another method, and CoSi's and CuAl2's within 3%. A finer mesh moved most tested bulks' by at most about 1%. In six wires, of Cu, Ru, Mo, NiAl, CoSi and NbAs, a cutoff of 600 eV, 5 Å more vacuum or denser k-points in the self-consistent run moved r²SCAN's conductance by at most 1.3%, its excess energy by 0.2% and its work function by 0.09 eV (2%). Two other settings matter more. ", "lab_check": "The conductance hasn't been checked against measurements. The work functions missed our check, on 24 clean faces of ten elements, in films of 1.5 nm or more, against Derry, Kern and Worth's recommended values (as arXiv:1902.07811 quotes them). On average r²SCAN's were 0.28 eV (5.9%) off, PBEsol's 0.20 eV (4.2%) and RPBE's 0.41 eV (8.7%), mostly too low, where our mark was 5%. Their changes between faces were 38 to 43% off, against a mark of 35%, though about 89% had the right sign.", "doubts": ["Some of these results are doubtful; see the notes after them."], "results": {"r²SCAN": {"ballistic_conductance_along": {"[100]": {"in_quanta_of_2e2_over_h": 3.6, "per_area_of_the_cross_section_per_fOhm_m2": 0.926, "the_bulk's_per_fOhm_m2": 0.435, "over_the_bulk's": 2.13, "quanta_with_the_chemical_potential_shifted_by_eV": {"-0.2": 2.74, "-0.1": 3.46, "+0.1": 3.89, "+0.2": 3.49}, "percent_in_the_up_spin": 42, "conductivity_over_the_bulk's_if_all_states_had_one_lifetime": 1.64}}, "density_of_states_at_the_chemical_potential_per_eV_and_atom_of_the_conductor": 0.515, "the_bulk's_density_of_states": 0.238, "work_function_eV": 3.98, "excess_energy_eV_per_atom": 1.422, "excess_energy_per_nominal_surface_J_m2": 2.05, "moments_in_the_atoms'_spheres_muB": {"least": -0.07, "most": 0.7, "sum": 0.63}}, "PBEsol": {"lengths_scaled_by": 0.9977, "ballistic_conductance_along": {"[100]": {"in_quanta_of_2e2_over_h": 4.03, "per_area_of_the_cross_section_per_fOhm_m2": 1.04, "the_bulk's_per_fOhm_m2": 0.442, "over_the_bulk's": 2.36, "quanta_with_the_chemical_potential_shifted_by_eV": {"-0.2": 3.89, "-0.1": 4.49, "+0.1": 3.87, "+0.2": 3.04}, "percent_in_the_up_spin": 39, "conductivity_over_the_bulk's_if_all_states_had_one_lifetime": 1.54}}, "density_of_states_at_the_chemical_potential_per_eV_and_atom_of_the_conductor": 0.761, "the_bulk's_density_of_states": 0.256, "work_function_eV": 3.97, "excess_energy_eV_per_atom": 1.48, "excess_energy_per_nominal_surface_J_m2": 2.14, "moments_in_the_atoms'_spheres_muB": {"least": -0.02, "most": 0.48, "sum": 0.5}}, "RPBE": {"lengths_scaled_by": 1.0113, "ballistic_conductance_along": {"[100]": {"in_quanta_of_2e2_over_h": 3.91, "per_area_of_the_cross_section_per_fOhm_m2": 0.985, "the_bulk's_per_fOhm_m2": 0.428, "over_the_bulk's": 2.3, "quanta_with_the_chemical_potential_shifted_by_eV": {"-0.2": 4.13, "-0.1": 4.06, "+0.1": 3.95, "+0.2": 3.24}, "percent_in_the_up_spin": 39, "conductivity_over_the_bulk's_if_all_states_had_one_lifetime": 1.6}}, "density_of_states_at_the_chemical_potential_per_eV_and_atom_of_the_conductor": 0.693, "the_bulk's_density_of_states": 0.261, "work_function_eV": 3.85, "excess_energy_eV_per_atom": 1.263, "excess_energy_per_nominal_surface_J_m2": 1.78, "moments_in_the_atoms'_spheres_muB": {"least": -0.04, "most": 0.55, "sum": 0.52}}, "PBEsol+SOC": {"no_result": "It's magnetic in PBEsol, and we added spin–orbit coupling only where there are no moments."}}, "agreement_on_the_conductance_per_area": {"[100]": {"range_across_methods_as_percent_of_their_mean": 12, "it_is": "above the bulk's in every method"}}, "inside_the_wire": {"about": "In r²SCAN. The shares of the conductance along [100] weigh each state by its projections on the atoms' spheres, which favour d orbitals.", "a_bond_joins_atoms_of_the_ideal_cut_within_A": 3.4, "percent_of_the_bulk's_bonds_lost": 48, "mean_change_in_a_bond's_length_percent": -2.6, "widest_distance_across_between_nuclei_A": 4.3, "percent_of_atoms_that_lost_a_bond": 100, "percent_of_the_conductance_on_those": 100}, "structure_in_r²SCAN": {"repeat_A": [[3.998, 0.0, 0.0]], "currents'_directions": {"[100]": [1.0, 0.0, 0.0]}, "atoms_A": [["Al", 1.999, 4.075, 6.514], ["Zr", 0.0, 4.075, 8.648], ["Al", 0.0, 6.051, 6.5], ["Al", 0.0, 2.099, 6.5], ["Al", 1.999, 6.044, 8.328], ["Al", 1.999, 2.106, 8.328], ["Zr", 0.0, 4.075, 4.589]], "their_moments_muB": [-0.02, -0.07, 0.0, 0.0, 0.01, 0.01, 0.7]}, "notes_on_the_results": {"doubts": ["It has moments in r²SCAN, unlike the bulk in these runs. r²SCAN tends to overestimate a metal's moments, so they may be too large or spurious."]}, "run_times": ["r²SCAN relaxation of a bulk crystal, in VASP, 4 runs (2 to 8 atoms): 30 to 1,015 s each on 16 vCPUs (AMD EPYC, Intel Xeon).", "r²SCAN bands of a bulk crystal, in VASP (8 atoms): 2,958 s on 32 vCPUs (AMD EPYC).", "PBEsol relaxation of a bulk crystal, in VASP, 4 runs (2 to 8 atoms): 14 to 493 s each on 16 vCPUs (AMD EPYC).", "PBEsol bands of a bulk crystal, in VASP (8 atoms): 1,042 s on 32 vCPUs (Intel Xeon).", "RPBE relaxation of a bulk crystal, in VASP, 4 runs (2 to 8 atoms): 9 to 1,514 s each on 16 vCPUs (AMD EPYC, Intel Xeon).", "RPBE bands of a bulk crystal, in VASP (8 atoms): 1,830 s on 32 vCPUs (AMD EPYC).", "PBEsol bands with spin–orbit coupling of a bulk crystal, in VASP (8 atoms): 4,928 s on 32 vCPUs (Intel Xeon).", "PBEsol relaxation of a wire, in VASP, 2 runs (7 atoms): 64 to 68 s each on 16 vCPUs (AMD EPYC).", "r²SCAN relaxation of a wire, in VASP, 2 runs (7 atoms): 236 to 458 s each on 16 vCPUs (AMD EPYC).", "r²SCAN single point of a wire, in VASP, 5 runs (7 atoms): 234 to 437 s each on 16 vCPUs (AMD EPYC, Intel Xeon).", "r²SCAN bands of a wire, in VASP (7 atoms): 1,467 s on 16 vCPUs (AMD EPYC).", "r²SCAN single point of a bulk crystal, in VASP, 2 runs (2 to 8 atoms): 43 to 1,244 s each on 16 vCPUs (AMD EPYC).", "PBEsol bands of a wire, in VASP (7 atoms): 356 s on 16 vCPUs (AMD EPYC).", "PBEsol single point of a wire, in VASP (7 atoms): 123 s on 16 vCPUs (AMD EPYC).", "PBEsol single point of a bulk crystal, in VASP, 2 runs (2 to 8 atoms): 20 to 661 s each on 16 vCPUs (AMD EPYC).", "RPBE bands of a wire, in VASP (7 atoms): 405 s on 16 vCPUs (AMD EPYC).", "RPBE single point of a wire, in VASP (7 atoms): 101 s on 16 vCPUs (AMD EPYC).", "RPBE single point of a bulk crystal, in VASP, 2 runs (2 to 8 atoms): 32 to 470 s each on 16 vCPUs (AMD EPYC, Intel Xeon)."]}